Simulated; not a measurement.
{"formula": "CaCO3·H2O", "space_group": "P3_1", "property": "effective masses", "method": {"name": "r²SCAN+rVV10 without spin–orbit coupling or phonons, as the bare bands' conductivity masses, averaged over each edge's carriers at 300 K", "program": "The DFT code and BoltzTraP2 26.3.1", "known_error": "We have no test on bands as narrow as its holes', whose masses depend strongly on the functional, and whose real carriers often hop as small polarons, while in our tests the electrons' masses of 12 semiconductors were 8% off HSE06's."}, "notes": ["A carrier's mass is the harmonic mean over directions.", "The distance to the next band is the least at one k-point, among the states within 0.1 eV of the edge.", "A density-of-states mass gives the effective density of states at 300 K, and can lie under the conductivity mass where a band isn't parabolic.", "Values are capped at 50 mₑ. A heavier mass is only rough, and the interpolation's noise can make it far too light.", "The remaining notes are on the crystal's structure and ground state.", "The gap in r²SCAN+rVV10 is typically 20 to 30% too narrow, by our tests."], "values": {"electron_mass_mₑ": 0.92, "electron_masses_by_direction_mₑ": {"in the ab plane": 0.86, "along c": 1.1}, "electron_density_of_states_mass_mₑ": 0.87, "effective_density_of_conduction_states_at_300_K_per_cm3": 2e+19, "conduction_bottom_at": "Γ", "distance_to_the_next_conduction_band_eV": 0.32, "hole_mass_mₑ": 42, "hole_masses_by_direction_mₑ": {"in the ab plane": 39, "along c": "over 50"}, "hole_density_of_states_mass_mₑ": 19, "effective_density_of_valence_states_at_300_K_per_cm3": 2.1e+21, "valence_top_at": "A", "distance_to_the_next_valence_band_eV": 0.0}, "structure": {"cell": {"a": 10.423, "c": 7.481}, "sites": [["Ca", "3a", 0.0906, 0.1838, 0], ["Ca", "3a", 0.1493, 0.573, 0.3459], ["Ca", "3a", 0.4824, 0.2496, 0.3589], ["H", "3a", 0.1248, 0.3394, 0.5941], ["H", "3a", 0.1135, 0.7823, 0.1022], ["H", "3a", 0.3312, 0.1131, 0.9178], ["H", "3a", 0.3307, 0.2112, 0.7607], ["H", "3a", 0.4412, -0.0025, 0.5904], ["H", "3a", 0.464, 0.4568, 0.0993], ["C", "3a", 0.1793, 0.0804, 0.2984], ["C", "3a", 0.2292, 0.7406, 0.7184], ["C", "3a", 0.5684, 0.4136, 0.733], ["O", "3a", 0.0042, 0.0643, 0.5478], ["O", "3a", 0.1183, 0.4188, 0.0838], ["O", "3a", 0.1163, 0.6868, 0.6127], ["O", "3a", 0.1957, 0.7939, 0.1783], ["O", "3a", 0.238, 0.0274, 0.4064], ["O", "3a", 0.2477, 0.2216, 0.268], ["O", "3a", 0.2643, 0.1299, 0.8417], ["O", "3a", 0.2672, 0.6574, 0.7997], ["O", "3a", 0.4457, 0.0868, 0.0962], ["O", "3a", 0.4547, 0.36, 0.627], ["O", "3a", 0.5265, 0.0687, 0.5188], ["O", "3a", 0.6036, 0.3287, 0.815]], "relaxed_in": "r²SCAN+rVV10", "starting_structure": "a measured one from the Crystallography Open Database"}, "ground_state": {"method": "r²SCAN+rVV10", "program": "dft", "energy_above_hull_meV_per_atom": 5, "magnetic_order": "none"}, "notes_on_the_results": {"notes": ["Holes, whose edge lies at A: 38.6 mₑ in the ab plane and 51 along c, with a harmonic mean of 41.9. Their density-of-states mass, with all bands and valleys, is 19.0 mₑ. At the edge's own wavevector, the next band lies 0.02 eV lower. Among the states within 0.1 eV of the edge, that vertical distance falls to zero."]}, "run_times": {"this_property": ["r²SCAN+rVV10 single point with band energies, 5 runs (72 atoms, 12 k-points): from 21 s (bands at 20 k-points) to 4.8 min (bands at 320 k-points) on 16 vCPUs (AMD EPYC), summing to 12 min.", "BoltzTraP2, band interpolation and Boltzmann transport (72 atoms, 14 bands, 122 irreducible k-points): 7 s on 4 vCPUs (AMD EPYC).", "Together these used 3.3 vCPU-hours."]}}